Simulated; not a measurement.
{"formula": "AgAl3As2Se2", "space_group": "P-4m2", "property": "Raman spectrum", "method": {"name": "harmonic modes at Γ, from force constants, Born charges and Raman tensors by perturbation theory in r²SCAN, with Placzek's formula for a powder's areas at 532 nm and 300 K, off resonance", "program": "The DFT code, with our own scripts for the modes, their symmetries and their areas", "known_error": "In our tests on 40 insulators, half of 110 measured Raman lines were met within 1.4%, and nine in ten within 7%; the line of largest area was the one that is measured strongest in 8 of 10 crystals (whose spectra we took from memory), and no efficiency was set against a measured one."}, "notes": ["Strongest means of largest area. Widths aren't calculated, and a narrow line may stand taller.", "Only a few kinds of bond are examined in naming a mode's motion, so it may also stretch others.", "Polar modes are given at their transverse frequencies, with only the Raman area that is scattered within about 15 cm⁻¹ of those. Their longitudinal and oblique waves scatter at other frequencies, and are left out of the lines, the total and the shares.", "The remaining notes are on the crystal's structure and ground state.", "r²SCAN puts Cu's and Ag's filled d levels too high, so such a compound's gap is typically 0.6 to 1.1 eV too narrow, and can close."], "caution": "Some of these results are doubtful; see the notes after them.", "structure": {"cell": {"a": 3.989, "c": 11.963}, "sites": [["Ag", "1a", 0, 0, 0], ["Al", "1d", 0, 0, 0.5], ["Al", "2f", 0.5, 0.5, 0.2622], ["As", "2g", 0, 0.5, 0.3806], ["Se", "2g", 0, 0.5, 0.8536]], "relaxed_in": "r²SCAN", "starting_structure": "a calculated one, made by putting other elements into a structure from the Materials Project or the Crystallography Open Database and relaxing it with the learned potential PET-OMat"}, "values": {"lines_allowed_by_symmetry": 14, "strongest_line_cm-1": 125, "strongest_line_percent_of_area": 50, "strongest_line_efficiency_1e-9_per_cm_per_sr": 880, "total_efficiency_1e-9_per_cm_per_sr": 1800, "lines": [{"frequency_cm-1": 38, "symmetry": "E", "area_percent_of_strongest": null, "kinetic_energy_and_motion": "Ag 53%, Se 24%"}, {"frequency_cm-1": 77, "symmetry": "E", "area_percent_of_strongest": 5, "kinetic_energy_and_motion": "As 43%, Se 28%, Al 26%"}, {"frequency_cm-1": 102, "symmetry": "E", "area_percent_of_strongest": 2, "kinetic_energy_and_motion": "As 55%, Al 27%, Se 18%"}, {"frequency_cm-1": 109, "symmetry": "B2", "area_percent_of_strongest": "<1", "kinetic_energy_and_motion": "Ag 64%, As 29%"}, {"frequency_cm-1": 125, "symmetry": "A1", "area_percent_of_strongest": 100, "kinetic_energy_and_motion": "Se 63%, As 22%"}, {"frequency_cm-1": 137, "symmetry": "E", "area_percent_of_strongest": 42, "kinetic_energy_and_motion": "Se 73%, Ag 22%"}, {"frequency_cm-1": 177, "symmetry": "B2", "area_percent_of_strongest": 6, "kinetic_energy_and_motion": "Se 62%, As 19%"}, {"frequency_cm-1": 210, "symmetry": "A1", "area_percent_of_strongest": 16, "kinetic_energy_and_motion": "As 70%, Se 29%"}, {"frequency_cm-1": 310, "symmetry": "E", "area_percent_of_strongest": "<1", "kinetic_energy_and_motion": "Al 75%, Se 25%; stretches Al–Se"}, {"frequency_cm-1": 335, "symmetry": "E", "area_percent_of_strongest": "<1", "kinetic_energy_and_motion": "Al 72%, As 28%; stretches Al–As"}, {"frequency_cm-1": 351, "symmetry": "E", "area_percent_of_strongest": 13, "kinetic_energy_and_motion": "Al 73%, As 27%; stretches Al–As"}, {"frequency_cm-1": 376, "symmetry": "B2", "area_percent_of_strongest": 4, "kinetic_energy_and_motion": "Al 78%, As 19%; stretches Al–As"}, {"frequency_cm-1": 400, "symmetry": "B2", "area_percent_of_strongest": 3, "kinetic_energy_and_motion": "Al 94%; stretches Al–As"}, {"frequency_cm-1": 404, "symmetry": "A1", "area_percent_of_strongest": 7, "kinetic_energy_and_motion": "Al 84%; stretches Al–As and Al–Se"}], "optical_modes_by_where_symmetry_allows_them": {"Raman": "3A1", "Raman and infrared": "4B2 + 7E"}, "mean_electronic_permittivity": 7.05}, "ground_state": {"method": "r²SCAN", "program": "dft", "energy_above_hull_meV_per_atom": 18, "magnetic_order": "none"}, "notes_on_the_results": {"notes": ["Its lines under 50 cm⁻¹ aren't counted among the strongest, in the shares or in the efficiencies. They lie close to the laser's own line, and their areas go nearly as the inverse square of an unsure frequency. As calculated, and in percent of the strongest line above 50 cm⁻¹, the area is 66 at 38 cm⁻¹.", "In the vibration at 125 cm⁻¹, with the largest move of an atom taken as 0.1 Å, the first-order changes of length include +0.01 to +0.04 Å for Al–As (2.45 Å long) and −0.07 Å for Ag–Se (2.65 Å long).", "With a least direct gap of only 1.66 eV in r²SCAN, the Raman strengths are rough, and in our test a gap of 1.2 eV gave ZnO the wrong strongest line. They grow fast as a gap narrows, so any error in the gap shows in them, and a laser of 2.33 eV that is near the real gap, or above it, gives other strengths, by resonance.", "A separate calculation of its harmonic spectrum, by frozen waves, found no imaginary mode at its own wavevectors."]}, "run_times": {"this_property": ["r²SCAN DFPT Γ-point phonons, permittivity and Born charges with their ground state (8 atoms, 100 k-points, further k-points of its own for the field's response): 30 s on 16 vCPUs (AMD EPYC).", "r²SCAN DFPT Raman tensors and χ⁽²⁾ with their ground state (8 atoms, 72 k-points, 576-point k-mesh for the density and further k-points of its own for the field's response): 4.9 min on 16 vCPUs (AMD EPYC).", "Together these used 87 vCPU-minutes."]}}